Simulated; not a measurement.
{"formula": "Zn2SiO5", "space_group": "Imm2", "property": "refractive index and optical absorption", "method": {"name": "r²SCAN by independent particles, moved to HSE06's gap, without excitons, local fields, phonons or spin–orbit coupling", "program": "dft", "known_error": "In our tests on 54 crystals with direct gaps over 1.2 eV, it missed the refractive index measured below the gap by 3% on average, while Abbe numbers were about a quarter too high, and absorption near the edge was often only half the measured."}, "notes": ["The remaining notes are on the crystal's structure and ground state.", "The gap in r²SCAN is typically 20 to 30% too narrow, by our tests."], "structure": {"cell": {"a": 7.685, "b": 11.145, "c": 5.067}, "sites": [["Zn", "8e", 0.2239, 0.1546, 0], ["Si", "4d", 0, 0.1375, 0.4896], ["O", "2a", 0, 0, 0.379], ["O", "2b", 0, 0.5, 0.3185], ["O", "4c", 0.3478, 0, 0.9862], ["O", "4d", 0, 0.1441, 0.8091], ["O", "8e", 0.1731, 0.1994, 0.3671]], "relaxed_in": "r²SCAN", "starting_structure": "a calculated one from the Alexandria database"}, "values": {"refractive_index_at_long_wavelengths": 1.62, "electronic_permittivity": 2.62, "refractive_index_at_589_nm": 1.64, "refractive_index_at_589_nm_by_polarisation": {"along a": 1.68, "along b": 1.61, "along c": 1.62}, "birefringence_at_long_wavelengths": 0.063, "birefringence_at_589_nm": 0.066, "abbe_number": 50, "onset_of_direct_absorption_at_1_per_μm_eV": 4.51, "onset_above_band_gap_eV": 0.13, "onset_of_direct_absorption_at_10_per_μm_eV": 6.32, "direct_absorption_at_589_nm_per_μm": 0, "efficiency_of_an_ideal_solar_cell_0.5_μm_thick_by_direct_absorption_percent": 0.0}, "ground_state": {"method": "r²SCAN", "program": "dft", "energy_above_hull_meV_per_atom": 116, "magnetic_order": "none"}, "notes_on_the_results": {"notes": ["Every transition is moved up by 1.47 eV, which makes the least direct gap 4.40 eV, as in HSE06. The band gap in HSE06 is 4.38 eV, and without phonons nothing is absorbed between the two.", "The transition across r²SCAN's least direct gap, at Γ, is weak: its Kane energy 2|p|²/m is 0.46 eV, as a mean over polarisations (0.00 along a, 1.4 along b and 0.00 along c). The first transition at that point whose mean Kane energy is 1 eV or more lies 1.10 eV higher.", "Some polarisation reaches 1 per μm at 4.42 eV, and at 5.59 eV all of them do, a spread of 1.17 eV. By axis, it is first reached at 5.50 eV along a, 4.42 eV along b and 5.59 eV along c.", "Up to 11 eV, the mean ε₂, smoothed, has peaks of 1.1 at 6.6 eV, 1.3 at 8.4 eV and 1.6 at 9.7 eV.", "The onsets share the error of HSE06's gap. In our tests on crystals other than halides to which it gave 4 to 6 eV, HSE06 missed 14 measured band gaps by 0.4 eV on average, nearly always too narrow, and 28 edges of absorption by as much, either way."]}, "run_times": {"this_property": ["HSE06 single point with band energies (16 atoms, 45 k-points, bands at 6 k-points): 30 s on 16 vCPUs (AMD EPYC).", "r²SCAN single point with independent-particle optics, 2 runs (16 atoms, 80 k-points): 23 s (1 k-point for the optics, 26 empty bands) and 5.7 min (48 empty bands) on 4 vCPUs (AMD EPYC).", "Together these used 32 vCPU-minutes."]}}